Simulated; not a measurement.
{"formula": "Tl2SnI4", "space_group": "Cmmm", "property": "Bader charges", "method": {"name": "r²SCAN+rVV10, with Bader's analysis of the density", "program": "our DFT code", "known_error": "In our tests on over 100 crystals, our DFT code's and VASP's mean charges of an element differed by 0.01 e in the median, and by about 0.3 e at most, in perchlorates, where our DFT code's match a calculation with all the electrons."}, "notes": ["A Bader charge is not an oxidation state: in a salt it's usually smaller, and in an alloy it also counts how the atoms share the space.", "Our own script averages the atoms' charges, and gives any maximum of the density on a bond between two like atoms of a non-metal or metalloid to those atoms.", "The values leave out spin–orbit coupling.", "The remaining notes are on the crystal's structure and ground state.", "Without spin–orbit coupling, the gap in r²SCAN+rVV10 of a halide of Tl or Pb is typically about 10% too narrow.", "With spin–orbit coupling a gap in r²SCAN+rVV10 is usually too narrow, so it needn't be nearer the real one than the gap without."], "structure": {"cell": {"a": 10.121, "b": 13.722, "c": 4.631}, "sites": [["Tl", "4e", 0.25, 0.25, 0], ["Sn", "2c", 0.5, 0, 0.5], ["I", "4g", 0.2791, 0, 0], ["I", "4j", 0, 0.2661, 0.5]], "relaxed_in": "r²SCAN+rVV10", "starting_structure": "a calculated one from the Alexandria database"}, "values": {"mean_charges_e": {"Tl": 0.59, "Sn": 0.99, "I": -0.54}, "mean_basin_volumes_Å3": {"Tl": 33.4, "Sn": 25.9, "I": 50.4}}, "ground_state": {"method": "r²SCAN+rVV10", "program": "our DFT code", "energy_above_hull_meV_per_atom": 50, "magnetic_order": "none"}, "notes_on_the_results": {"notes": ["The basins leave out 8% of the cell, where the density is under 0.001 electrons per bohr³."]}, "run_times": {"this_property": ["Our DFT code, r²SCAN+rVV10 single point with Bader charges (7 atoms, 120 k-points): 39 s on 4 vCPUs (Intel Xeon)."]}}